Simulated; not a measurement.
{"formula": "C11H13ClN2O2", "space_group": "P2_1", "property": "point defect", "of": {"defect": "Cl vacancy"}, "method": {"name": "r²SCAN+rVV10 supercell at one k-point, searched from several starting structures in PBEsol, corrected for its size, and set against HSE06's band edges", "program": "VASP 6.6.1, with our DFT code for the band edges and the permittivity, and pydefect 0.10.1 for the correction", "known_error": "Seven anion vacancies' levels were 0.6 eV from measured ones on average; formation energies were 0.5 eV off for Schottky and Frenkel pairs, nearly all in halides, and a like calculation of neutral oxygen vacancies was 0.8 eV off."}, "notes": ["Charges from +3 to −1 were calculated, in a supercell of 116 atoms whose images lie 9.1 Å apart. There, at one mean-value k-point, away from Γ, VASP relaxed 16 defect structures with PBEsol, and then, with r²SCAN+rVV10, the best at each charge that the defect held. A relaxation stops, often at its first step in the second functional, once it is predicted to gain under 4 meV more in the first or 8 meV in the second, and that gain is counted. One that runs out of steps may have up to 50 meV left. The size correction (after Kumagai and Oba) uses a static permittivity of 3.5 to 4.1 by axis.", "Only the nearest neighbours are listed, so longer bonds may be left out.", "The remaining notes are on the crystal's structure and ground state.", "In a crystal of molecules, the gap in r²SCAN+rVV10 was typically 35 to 45% narrower than by G₀W₀ in our tests."], "caution": "Some of these results are doubtful; see the notes after them.", "values": {"stable_charges": null, "transition_levels": null, "formation_energy_with_fermi_level_at_valence_band_top_eV": null, "formation_energy_with_fermi_level_in_mid_gap_eV": null}, "structure": {"cell": {"a": 7.394, "b": 5.247, "c": 14.329, "beta": 99.12}, "sites": [["C", "2a", 0.0016, 0, 0.3384], ["C", "2a", 0.0213, 0.7832, 0.3986], ["C", "2a", 0.1562, 0.1463, 0.3293], ["C", "2a", 0.188, 0.5172, 0.7023], ["C", "2a", 0.1899, 0.7095, 0.4492], ["C", "2a", 0.2738, 0.3148, 0.6666], ["C", "2a", 0.2721, 0.7167, 0.7703], ["C", "2a", 0.3089, 0.6305, 0.8737], ["C", "2a", 0.3237, 0.0728, 0.3791], ["C", "2a", 0.3408, 0.8577, 0.4383], ["C", "2a", 0.4406, 0.4081, 0.89], ["H", "2a", 0.0415, 0.7051, 0.8927], ["H", "2a", 0.079, 0.3917, 0.8775], ["H", "2a", 0.1545, 0.532, 0.9799], ["H", "2a", 0.1463, 0.312, 0.2837], ["H", "2a", 0.1787, 0.0233, 0.5677], ["H", "2a", 0.1825, 0.8834, 0.7663], ["H", "2a", 0.2031, 0.5415, 0.4938], ["H", "2a", 0.323, 0.8082, 0.1365], ["H", "2a", 0.3692, 0.7897, 0.917], ["H", "2a", 0.4035, 0.7816, 0.7535], ["H", "2a", 0.4163, 0.2605, 0.6793], ["H", "2a", 0.4451, 0.1823, 0.372], ["H", "2a", 0.4746, 0.8054, 0.4758], ["O", "2a", 0.4092, 0.2148, 0.9313], ["O", "2a", 0.4101, 0.9544, 0.1467], ["N", "2a", 0.1361, 0.5588, 0.9072], ["N", "2a", 0.1487, 0.1752, 0.6062], ["Cl", "2a", 0.111, 0.5607, 0.1247]], "relaxed_in": "r²SCAN+rVV10", "starting_structure": "a measured one from the Crystallography Open Database"}, "ground_state": {"method": "r²SCAN+rVV10", "program": "our DFT code", "energy_above_hull_meV_per_atom": 155, "magnetic_order": "none"}, "notes_on_the_results": {"notes": ["The band edges are HSE06's, by our DFT code, 4.2 eV apart. Aligned by the mean electrostatic potential, HSE06's valence-band top lies 0.34 eV below r²SCAN+rVV10's, and its conduction-band bottom 0.36 eV above r²SCAN+rVV10's, whose gap is 3.47 eV with the supercell's settings. Unless it is said below, a deep level stays put while those edges move, so its depth changes by that edge's shift.", "The defect's levels aren't settled, since at a charge of +1 a run didn't finish or didn't settle.", "The study goes on without counting those runs of the defect, so none of the numbers below is settled. As the Fermi level rises through the gap, the defect's charge goes from +1 to −1. (+1/−1) lies 2.23 eV above the valence-band top and 1.94 eV below the conduction-band bottom. It takes more than one electron at once (negative U), and there the charge 0 lies 0.69 eV higher.", "At a charge of +1, its 4 nearest H (at first 2.02 to 2.23 Å away) move by up to 0.7 Å outwards and 0.2 Å inwards. At a charge of −1, one H atom nearby moves 1.7 Å, into the empty site, and then has 1 H at 0.75 Å, while one other H atom moves 1.7 Å towards the site.", "Formation energy, not settled: 1.37 eV with the Fermi level in mid-gap (−0.72 eV at the valence-band top and −0.43 eV at the conduction-band bottom), with a chemical potential, counted from the element at 0 K, of −2.39 eV for Cl, in equilibrium with elemental C, solid CH₄ from the Materials Project, solid H₂O from the Materials Project, solid NH₄Cl from the Materials Project and solid NH₃·H₂O. By these energies the crystal can't form from Cl₂, H₂, N₂ and O₂ at 1000 K and 1 bar (−1.20 eV for Cl, −0.71 eV for H, −1.03 eV for N and −1.10 eV for O), so, of the growths that its competing phases allow, the one that needs the least of those gases is taken, whether or not it is the best. Where the energy is below zero, the defect would form until it had moved the Fermi level. These energies put the crystal 155 meV per atom above its competing phases of other formulas, so it is taken as level with them, which narrows the chemical potentials' range or fixes them.", "At a charge of +1 at least one starting structure didn't settle, or rearranged the whole cell, and is left out."]}, "run_times": {"this_property": ["Our DFT code, r²SCAN single point, 2 runs (58 atoms): 9 s (18 k-points) and 27 s (80 k-points) on 16 vCPUs (Intel Xeon).", "Our DFT code, r²SCAN single point with band energies, 4 runs (58 atoms): from 13 s (18 k-points, bands at 12 k-points) to 22 s (18 k-points, bands at 55 k-points) on 16 vCPUs, summing to 71 s.", "Our DFT code, HSE06 single point with band energies (58 atoms, 12 k-points, bands at 3 k-points): 3.3 min on 16 vCPUs (Intel Xeon).", "Our DFT code, r²SCAN DFPT Γ-point phonons, permittivity and Born charges with their ground state (58 atoms, 18 k-points, further k-points of its own for the field's response): 6.6 min on 16 vCPUs (Intel Xeon).", "pydefect, finite-size charge corrections, 17 runs: 2 to 3 s each on 4 vCPUs (AMD EPYC), summing to 39 s.", "Its runs, timed or not, include those on the perfect crystal, and any on an element, but not those behind its hull of competing phases."]}}